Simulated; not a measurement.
{"formula": "LaY2ScS4", "space_group": "P2/m", "property": "Bader charges", "method": {"name": "r²SCAN, with Bader's analysis of the density", "program": "our DFT code", "known_error": "In our tests on over 100 crystals, our DFT code's and VASP's mean charges of an element differed by 0.01 e in the median, and by about 0.3 e at most, in perchlorates, where our DFT code's match a calculation with all the electrons."}, "notes": ["Sites are numbered by element in the order of the structure's list, and are given only where an element's atoms differ by 0.05 e or more.", "A Bader charge is not an oxidation state: in a salt it's usually smaller, and in an alloy it also counts how the atoms share the space.", "Our own script averages the atoms' charges, and gives any maximum of the density on a bond between two like atoms of a non-metal or metalloid to those atoms.", "Electrons between the atoms, as in an electride, count as an atom's unless the density has a maximum there."], "values": {"mean_charges_e": {"La": 1.51, "Y": 1.75, "Sc": 1.62, "S": -1.66}, "charges_of_unlike_sites_e": {"Y1": 1.7, "Y2": 1.79}, "mean_basin_volumes_Å3": {"La": 21.2, "Y": 15.4, "Sc": 12.1, "S": 26.9}}, "structure": {"cell": {"a": 6.79, "b": 3.911, "c": 6.845, "beta": 109.1}, "sites": [["La", "1a", 0, 0, 0], ["Y", "1e", 0.5, 0.5, 0], ["Y", "1g", 0.5, 0, 0.5], ["Sc", "1f", 0, 0.5, 0.5], ["S", "2m", 0.2459, 0, 0.7333], ["S", "2n", 0.2581, 0.5, 0.2687]], "relaxed_in": "r²SCAN", "starting_structure": "a calculated one from the Alexandria database"}, "ground_state": {"method": "r²SCAN", "program": "our DFT code", "energy_above_hull_meV_per_atom": 61, "magnetic_order": "none"}, "run_times": {"this_property": ["Our DFT code, r²SCAN single point with Bader charges (8 atoms, 490 k-points): 10 s on 16 vCPUs (AMD EPYC)."]}}